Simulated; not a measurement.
{"formula": "Ba2Bi3", "space_group": "Immm", "property": "barrier to an atom's migration", "of": {"atom": "Bi", "mechanism": "interstitial", "path": "the easiest"}, "method": {"name": "r²SCAN+rVV10 in a supercell, on paths from nudged elastic bands in the learned potential PET-MAD", "program": "The DFT code, with UPET 0.3.1 and ASE 3.30 for the paths", "known_error": "For self-interstitials in our tests, plain r²SCAN was within 0.06 eV of the measured barrier in four pure metals, and 0.8 eV above it in platinum."}, "notes": ["The barrier is the least energy, above the lowest form of one isolated interstitial, at which the hops that were found join into an endless path. The energy to make the interstitial, its binding to other defects, and zero-point motion are left out.", "The supercell has 60 atoms and repeats every 12.9 Å, with the crystal's lattice held. The interstitial is neutral, since the crystal is a metal.", "The potential's own figures and the hops' lengths come from structures that the learned potential PET-MAD relaxed and DFT didn't. The potential was trained on r²SCAN.", "An element's sites are numbered in the order in which the structure lists them.", "The search follows a limited number of forms and hops, and can miss a lower path.", "Fixed settings of the search for hops, unless a run says otherwise: BFGS relaxes the defect's forms to 0.015 eV/Å or for 150 steps, whichever comes first. Each hop is first relaxed halfway along, in up to 5 of the roomiest ways past the atoms in between. Only hops that may bear on a barrier, and a few more, get a band, by one of those ways. Another way gets one only if its middle lies below that band's top, so a lower way can be missed. A band starts with 5 to 9 images between its ends, and has springs of 1 eV/Å² and the improved tangent. FIRE moves it to 0.3 eV/Å or for 25 steps, and then, with its top image climbing and looser limits for the others, to 0.04 eV/Å or for 80 steps. A band that passes a resting place is split there. A top image that hasn't settled is then moved on its own, by BFGS. A hop is given up if its ends relax to other places, if over 0.12 eV/Å is left on its top image, or if an atom jumps over 2.2 Å between images. In a larger cell BFGS relaxes each form and saddle to 0.01 eV/Å or for 110 steps, with a saddle kept from moving along its unstable mode, or along its band if none is found. It counts as lost there if its fastest atom's distance to one of its 4 nearest neighbours changes by over 0.3 Å. Any band still running 120 minutes into the search is stopped, and so is any relaxation at 180 minutes.", "Fixed settings of the denser bands in PET-MAD: up to 12 hops that still have no saddle, and may decide the easiest path or the barrier that was asked for, get such bands from two starts, and keep the lower. Those have 7 to 35 images between their ends, whatever number the run has set, and springs of 5 eV/Å². FIRE moves them whole for up to 250 steps, and only then do their top images climb, by BFGS. They are given up 220 minutes into the search, and in this potential the search's other two limits on time are 180 minutes longer than usual.", "Fixed settings of DFT's correction of a hop: it takes up to 10 quasi-Newton steps, which start from the potential's force constants and move no atom over 0.2 Å. They end once the next is predicted to change the energy by under 0.02 eV, or 0.06 after the last that is allowed, and that change is added. A saddle whose first forces reach 0.15 eV/Å (rms) is also tested by a step off it, if any step is left.", "The values leave out spin–orbit coupling."], "caution": "Some of these results are doubtful; see the notes after them.", "structure": {"cell": {"a": 4.79, "b": 7.908, "c": 10.165}, "sites": [["Ba", "4i", 0, 0, 0.2766], ["Bi", "2b", 0, 0.5, 0.5], ["Bi", "4g", 0, 0.2955, 0]], "relaxed_in": "r²SCAN+rVV10", "starting_structure": "a measured one from the Crystallography Open Database"}, "values": {"barrier_eV": 0.05, "path_crosses_the_crystal": "along a", "hops_calculated_in_DFT": [{"between": "form B and form A", "atoms_move_by_Å": [2.27, 2.24, 1.54, 1.51, 0.98], "saddle_above_the_lowest_form_eV": 0.05}, {"between": "form A and form A", "atoms_move_by_Å": [2.21, 1.54, 1.48, 1.37, 0.98], "saddle_above_the_lowest_form_eV": 0.05}, {"between": "form A and form A", "atoms_move_by_Å": [1.48, 1.48, 1.31, 1.31], "saddle_above_the_lowest_form_eV": 0.05}], "energy_above_the_lowest_form_eV": {"form B": 0.0, "form A": 0.0}, "neighbours_of_the_atom_that_moves_farthest": {"at_the_limiting_saddle": "3 Bi at 3.10 to 3.22 Å and 4 Ba at 3.42 to 3.61 Å", "nearest_other_atom_there": "Bi at 3.70 Å"}, "by_the_learned_potential_alone": {"barrier_without_size_correction_eV": 0.07, "energies_along_the_limiting_hop_without_size_correction_eV": [0.0, 0.04, 0.07, 0.07, 0.05, 0.03, 0.01], "limiting_hop_bows_by_Å": 0.0}}, "ground_state": {"method": "r²SCAN+rVV10", "program": "dft", "energy_above_hull_meV_per_atom": 0, "magnetic_order": "none"}, "notes_on_the_results": {"notes": ["As the potential relaxes it in this supercell, without DFT, the interstitial can rest in several forms. Form A is spread out, with 3 Bi atoms off their sites in place of 2, whose sites span 3.35 Å. Form B, which is as low, is a pair of Bi atoms 3.02 Å apart, in place of one on a site of Bi1. Form C, which is 0.66 eV higher, is at (0.25, 0.25, 0.25), with 4 Bi at 3.13 to 3.42 Å and 2 Ba at 3.22 Å.", "The barrier isn't corrected for the strain between the defect and its periodic copies, which is often worth 0.1 eV. The potential's correction, from a cell of 240 atoms (21.4 Å), wasn't applied, since not every form and saddle could be followed into that cell.", "On the potential's interstitial and saddle, r²SCAN+rVV10 found forces of 0.06 eV/Å (rms). Relaxing them in r²SCAN+rVV10 moved atoms by up to 0.07 Å. That took 1 step for the interstitial and 1 step for the saddle.", "Of 28 candidate hops, the potential has a finished band for 20. The search dropped 1 of the 28 beforehand, for lying over about 5 eV halfway or for sliding to another resting place. With no correction for the cell's size, it has the limiting hop's top at 0.07 eV. The lowest hops that this calculation left to the potential are one from form A to form A, in which 6 atoms move together, by 2.27, 2.27, 1.54, 1.54, 0.98 and 0.98 Å, with its top at 0.09 eV; one from form A to form A, in which the interstitial only turns in place, 2 atoms moving by 0.98 and 0.98 Å, at 0.16 eV; one from form A to form C, in which 3 atoms move together, by 2.74, 1.54 and 0.98 Å, at 0.87 eV. Those with no finished band include one from form A to form A, in which 2 atoms move, by 0.98 and 0.98 Å, whose roughly relaxed middle lies at 0.15 eV.", "Joining hops into one network in all three directions takes 0.68 eV, by a calculation that rests partly on structures which only the potential relaxed.", "In the supercell the potential has 0.07 eV for the saddle that limits its own easiest path, and on the same structures, with no atom moved, a second potential, PET-OMat, has 0.18 eV.", "The remaining notes are on the crystal's structure and ground state.", "Learned potentials relaxed some other structures of this formula and put them higher, and DFT didn't calculate them, so one may still be lower."]}, "run_times": {"this_property": ["The learned potential PET-MAD, relaxations and nudged elastic bands for an interstitial's hops, then single points of the smaller cell in PET-OMat (61 atoms, at least 20 paths, minima and saddles relaxed again with 241 atoms): 30 min on 16 vCPUs (AMD EPYC).", "The learned potential PET-MAD, finite-difference Hessian to precondition DFT's steps, 5 runs (61 atoms): 38 to 46 s each on 4 vCPUs (AMD EPYC), summing to 3.5 min.", "r²SCAN+rVV10 single point, 10 runs (61 atoms, 36 k-points): 85 s to 2.0 min each on 16 vCPUs (AMD EPYC), summing to 18 min.", "Together these used 13 vCPU-hours."]}}